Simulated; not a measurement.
{"material": "Pm-3m SmRh(100) on Fm-3m NbC(100)", "family": "joints between two conductors", "design": {"substrate": "NbC", "film": "SmRh", "fit": 1}, "method": "One abrupt interface between two stoichiometric slabs in vacuum, at 0 K, with the film strained to the substrate. Indices are on the axes of each space group's standard setting. Each crystal was relaxed beforehand in r²SCAN+rVV10 in VASP. The learned potential PET-MAD ranked its faces and endings, and with D3 chose the arrangement, and but for magnetic metals and some other magnets set the film's thinning and inner displacements and each slab's far face, which DFT holds as they are. r²SCAN+rVV10 in our DFT code (PAW, 480 eV, dipole correction) relaxed up to 6 Å on each side of the interface, and the same atoms of each slab alone, for up to three pairs of endings. The values are those of the pair with the highest work of separation less the cost of its two cuts, which is the potential's less what the bare slabs gain in DFT.", "check_against_measurements": {"summary": "The works were compared with published values for 30 pairs. The 6 pairs of solid elements, whose values rest on estimated surface energies, were 0.27 J/m² off (root mean square), but the 24 of a metal on a carbide, nitride or boride, mostly measured as liquid drops and then raised by 28% (the median by which the solid metals' calculated surface energies exceed their liquids' measured surface tensions), were 1.3 J/m² too high on average, and their differences hardly beat predicting none (1.15 against 1.26 J/m²). The work functions of 41 faces, nearly all of elements, were 0.31 eV off, and 0.11 eV too low on average. Works between other compounds, and the distance, are unchecked. About a fifth of the library was added after this comparison: most of its magnets, ordered alloys and semimetals, every crystal of over 24 atoms, and those with Pr, Nd or a noble gas.", "properties": {"work of separation": {"bar": "missed, with an error in a change of 1.18 J/m², against a bar of 0.45 and 1.44 for predicting no change", "least_change_taken_as_resolved": "1.45 J/m²"}, "contact potential": {"bar": "missed, with an error in a change of 0.41 eV, against a bar of 0.30 and 0.82 for predicting no change", "least_change_taken_as_resolved": "0.45 eV"}}}, "warnings": ["The 4f electrons of Sm are held in the core, as for a trivalent atom, by pslibrary's PAW files with an added f projector that was set by agreement with VASP.", "Nothing tests how far the two crystals would react in time, or whether this interface could be grown. Other faces, endings or oxygen contents can give very different values."], "caution": "Some of these results are doubtful; see the notes after them.", "substrate": {"formula": "NbC", "space_group": "Fm-3m", "lattice_lengths_A": [4.475, 4.475, 4.475], "face": "(100)", "cells_in_the_ending": 1, "outer_planes_before_relaxing": "NbC, NbC at 2.2 Å", "on_the_relaxed_bare_face": "each element's outermost atom lies at a depth of 0.0 Å for C and 0.2 Å for Nb", "bare_work_function_eV": 3.64}, "film": {"formula": "SmRh", "space_group": "Pm-3m", "lattice_lengths_A": [3.468, 3.468, 3.468], "face": "(100)", "cells_in_the_ending": 1, "outer_planes_before_relaxing": "Rh, Sm at 1.7 Å", "on_the_relaxed_bare_face": "each element's outermost atom lies at a depth of 0.0 Å for Rh and 1.0 Å for Sm", "note": "The lattice lengths are the unstrained crystal's, and the bare levels the strained film's.", "bare_work_function_eV": 4.12}, "fit": "4 cells of SmRh(100) on 5 of NbC(100), with [001] along [01-3], in 50.1 Å² and 92 atoms; the film is strained by +2.0% and +2.0% in the plane and −1.5% along its normal", "values": {"work_of_separation_J_per_m2": 3.32, "shortest_distance_across_A": 2.07, "contact_potential_eV": 0.48}, "standard_errors": {}, "definitions": {"work_of_separation_J_per_m2": "The energy to part the interface into two relaxed slabs, with the film still strained.", "shortest_distance_across_A": "The shortest distance between an atom of the substrate and one of the film.", "contact_potential_eV": "The film's work function less the substrate's, on the bare faces that join."}, "search": ["the learned potential PET-MAD, with D3's dispersion, relaxed 32 placings of 2 pairs of endings, and has a work of separation of 3.25 J/m² for this one", "NbC ends, before relaxing and in one cell of its face, in NbC, NbC at 2.2 Å", "SmRh ends, before relaxing and in one cell of its face, in Rh, Sm at 1.7 Å", "the potential has no spin, and was given Y in place of Sm"], "other_endings": ["in the same DFT with SmRh ending in Sm, Rh at 1.7 Å, which ranks 1.00 J/m² behind: contact potential −0.51 eV and work of separation 2.28 J/m², with a bare work function of 3.13 eV for SmRh and Sm–C nearest across (its joined cell's furthest atom, of Sm, moved 0.52 Å)"], "bonding": "shortest distance across 2.07 Å (Rh–C, the film's atom first); contacts within 1.17 times their covalent radii and 0.7 Å of both atoms' shortest: Rh–C 8.0 per nm² at 2.07–2.08 Å, Rh–Nb 8.0 per nm² at 2.65 Å, Sm–C 2.0 per nm² at 2.72 Å", "structure": {"cell_A": [[3.164, 6.329, 0.0], [-6.329, 3.164, 0.0], [0.0, 0.0, 38.4]], "symbols": "Nb C Nb C Nb C Nb C Nb C Nb C Nb C Nb C Nb C Nb C Nb C Nb C Nb C Nb C Nb C Nb C Nb C Nb C Nb C Nb C Nb C Nb C Nb C Nb C Nb C Nb C Nb C Nb C Nb C Nb C Sm Rh Sm Rh Sm Rh Sm Rh Sm Rh Sm Rh Sm Rh Sm Rh Sm Rh Sm Rh Sm Rh Sm Rh Sm Rh Sm Rh Sm Rh Sm Rh", "substrate_atoms": 60, "positions_from_the_learned_potential_A": [[-1.58, 4.75, 7.21], [-3.16, 3.16, 7.0], [-3.16, 3.16, 9.33], [-1.58, 4.75, 9.28], [-1.58, 4.75, 11.53], [-3.16, 3.16, 11.53], [-3.16, 3.17, 13.79], [-1.58, 4.74, 13.76], [-1.58, 4.75, 15.98], [-3.15, 3.13, 16.01], [-3.07, 3.15, 18.13], [-1.58, 4.74, 18.3], [-1.58, 7.91, 7.21], [-3.16, 6.33, 7.0], [-3.16, 6.33, 9.33], [-1.58, 7.91, 9.28], [-1.58, 7.91, 11.53], [-3.16, 6.33, 11.53], [-3.15, 6.32, 13.78], [-1.58, 7.91, 13.79], [-1.63, 7.91, 16.04], [-3.19, 6.31, 16.01], [-3.18, 6.23, 18.13], [-1.57, 7.91, 18.28], [-4.74, 4.75, 7.21], [-6.32, 3.16, 7.0], [-6.33, 3.16, 9.33], [-4.74, 4.75, 9.28], [-4.75, 4.75, 11.53], [-6.33, 3.16, 11.53], [3.16, 6.33, 13.79], [-4.75, 4.75, 13.79], [-4.75, 4.7, 16.04], [-3.16, 9.49, 16.05], [-6.33, 3.16, 18.2], [-4.75, 4.75, 18.28], [1.59, 4.75, 7.21], [0.0, 3.16, 7.0], [0.0, 3.16, 9.33], [1.58, 4.75, 9.28], [1.58, 4.75, 11.53], [0.0, 3.16, 11.53], [-0.01, 3.17, 13.78], [1.59, 4.74, 13.79], [1.59, 4.79, 16.04], [0.03, 3.17, 16.01], [0.02, 3.26, 18.13], [1.59, 4.74, 18.28], [-1.58, 1.58, 7.21], [0.0, 6.33, 7.0], [0.0, 6.33, 9.33], [-1.58, 1.58, 9.28], [-1.58, 1.58, 11.53], [0.0, 6.33, 11.53], [-0.01, 6.31, 13.78], [-1.58, 1.57, 13.79], [-1.53, 1.58, 16.04], [-0.01, 6.35, 16.01], [-0.09, 6.34, 18.13], [-1.59, 1.57, 18.28], [-1.57, 4.74, 31.4], [0.8, 5.54, 29.92], [-1.57, 4.75, 28.16], [0.8, 5.54, 26.56], [-1.57, 4.75, 24.85], [0.71, 5.49, 23.23], [-1.58, 4.75, 21.0], [1.25, 5.44, 20.2], [-3.15, 1.58, 31.4], [-0.78, 2.37, 29.92], [-3.15, 1.59, 28.16], [-0.78, 2.38, 26.56], [-3.15, 1.59, 24.85], [-0.83, 2.46, 23.23], [-3.16, 1.58, 21.58], [-0.88, 1.92, 20.2], [-4.73, 6.32, 31.4], [-2.36, 7.12, 29.92], [-4.73, 6.33, 28.16], [-2.36, 7.12, 26.56], [-4.74, 6.33, 24.85], [-2.32, 7.04, 23.24], [-4.74, 6.33, 21.57], [-2.27, 7.57, 20.2], [-6.32, 3.16, 31.4], [-3.95, 3.95, 29.92], [-6.31, 3.17, 28.16], [-3.94, 3.96, 26.56], [-6.32, 3.17, 24.85], [-3.86, 4.01, 23.24], [-6.32, 3.16, 21.92], [-4.4, 4.05, 20.2]], "relaxed_positions_A": [[-1.58, 4.75, 7.21], [-3.16, 3.16, 7.0], [-3.16, 3.16, 9.33], [-1.58, 4.75, 9.28], [-1.58, 4.75, 11.53], [-3.16, 3.16, 11.53], [-3.16, 3.16, 13.77], [-1.58, 4.75, 13.74], [-1.58, 4.75, 15.97], [-3.16, 3.16, 16.0], [-3.09, 3.14, 18.12], [-1.58, 4.75, 18.25], [-1.58, 7.91, 7.21], [-3.16, 6.33, 7.0], [-3.16, 6.33, 9.33], [-1.58, 7.91, 9.28], [-1.58, 7.91, 11.53], [-3.16, 6.33, 11.53], [-3.17, 6.33, 13.77], [-1.58, 7.91, 13.76], [-1.6, 7.92, 15.98], [-3.17, 6.33, 16.0], [-3.19, 6.25, 18.12], [-1.59, 7.9, 18.26], [-4.74, 4.75, 7.21], [-6.32, 3.16, 7.0], [-6.33, 3.16, 9.33], [-4.74, 4.75, 9.28], [-4.75, 4.75, 11.53], [-6.33, 3.16, 11.53], [3.16, 6.33, 13.76], [-4.74, 4.75, 13.76], [-4.76, 4.73, 15.98], [-3.16, 9.49, 16.03], [-6.33, 3.16, 18.17], [-4.74, 4.74, 18.26], [1.59, 4.75, 7.21], [0.0, 3.16, 7.0], [0.0, 3.16, 9.33], [1.58, 4.75, 9.28], [1.58, 4.75, 11.53], [0.0, 3.16, 11.53], [0.0, 3.17, 13.77], [1.58, 4.75, 13.76], [1.59, 4.77, 15.98], [0.01, 3.17, 16.0], [0.03, 3.24, 18.12], [1.57, 4.75, 18.26], [-1.58, 1.58, 7.21], [0.0, 6.33, 7.0], [0.0, 6.33, 9.33], [-1.58, 1.58, 9.28], [-1.58, 1.58, 11.53], [0.0, 6.33, 11.53], [-0.0, 6.33, 13.77], [-1.58, 1.58, 13.76], [-1.56, 1.57, 15.98], [-0.0, 6.34, 16.0], [-0.08, 6.35, 18.12], [-1.57, 1.59, 18.26], [-1.58, 4.74, 31.51], [0.79, 5.53, 30.03], [-1.57, 4.75, 28.27], [0.8, 5.54, 26.66], [-1.58, 4.75, 24.96], [0.71, 5.5, 23.34], [-1.58, 4.75, 20.96], [1.25, 5.39, 20.21], [-3.16, 1.58, 31.51], [-0.79, 2.37, 30.03], [-3.16, 1.58, 28.27], [-0.79, 2.38, 26.66], [-3.16, 1.58, 24.96], [-0.82, 2.45, 23.34], [-3.16, 1.58, 21.61], [-0.94, 1.92, 20.21], [-4.74, 6.32, 31.51], [-2.37, 7.12, 30.03], [-4.74, 6.33, 28.27], [-2.37, 7.12, 26.66], [-4.74, 6.33, 24.96], [-2.34, 7.04, 23.34], [-4.75, 6.33, 21.61], [-2.23, 7.58, 20.21], [-6.32, 3.16, 31.51], [-3.95, 3.95, 30.03], [-6.32, 3.17, 28.27], [-3.95, 3.96, 26.66], [-6.32, 3.17, 24.96], [-3.88, 3.99, 23.34], [-6.33, 3.16, 21.94], [-4.41, 4.1, 20.21]], "largest_force_eV_per_A": 0.066}, "notes_on_the_results": {"known_limit": "Where our DFT code holds a lanthanide's 4f shell in the core, it uses pslibrary's PAW files with an added f projector. That projector was set by agreement with VASP, so a repeat in VASP isn't wholly independent. "}, "run_times": ["structure search with the learned potential PET-MAD and D3 (92 atoms): 126 s on 16 vCPUs (AMD EPYC).", "r²SCAN+rVV10 relaxation of a slab in our DFT code, 4 runs (32 to 92 atoms): 43 to 198 s each on 16 vCPUs (AMD EPYC, Intel Xeon).", "r²SCAN+rVV10 single point of a slab in our DFT code, 3 runs (60 to 92 atoms): 47 to 281 s each on 16 vCPUs (AMD EPYC).", "r²SCAN+rVV10 single point of a slab in our DFT code, 2 runs (32 atoms): 102 to 122 s each on 16 vCPUs (AMD EPYC).", "r²SCAN+rVV10 relaxation of a slab in our DFT code (32 atoms): 88 s on 16 vCPUs (AMD EPYC)."]}